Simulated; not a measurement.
{"formula": "CaLa2Pd4As4", "space_group": "Pmmm", "property": "orbital make-up of the electronic states", "method": {"name": "r²SCAN, with Löwdin's projections of the states", "program": "our DFT code", "known_error": "In our tests on 61 crystals, our DFT code and VASP agreed within 0.05 eV on a centre and 1 point on a share nine times in ten, but another choice of orbitals often changes a share by 10 to 60% of itself, and typically moves a centre by 0.1 eV, or by 0.3 for an early metal's d and 0.7 for a metal's p."}, "notes": ["Our DFT code projects the states on free atoms' orbitals, made orthogonal by Löwdin's method, and our own script averages over energy, so counts and shares are approximate.", "A shell's centre is the mean energy of the middle 80% of its filled states, over all its element's atoms, and its marks are the means around their 10% and 90% points. Its count includes its share of the bonds, so a formally empty shell has one too.", "Energies are from the Fermi level, and states are counted down to −12 eV, or −17 for La 5d, As 4s and As 4p. A shell may have gaps between its marks, so its centre is a mean and needn't be a level. Weight in a distant band can pull a mark far out, and the centre too.", "Densities of states are of both spins, and are converged to about 5%, except beside narrow peaks and in dips. Those at the Fermi level are averaged over about 0.1 eV, so beside a steep edge they take in its tail.", "The rest of the states lies in shells that aren't named, such as most elements' outer s, or in no orbital, as between the atoms. Most metals' empty p shells aren't projected on, so their neighbours' counts and shares take in part of that weight.", "The empty d shell of Ca is projected on for the shares, and not for the counts.", "The d shells of Ca and La are wide enough to take in part of the neighbours' states, so their weight in the filled states and at the Fermi level can be too high.", "The f shell of La is empty in the free atom, so its count is mixed in from other states, and its weight in the filled states and at the Fermi level depends much on the projection."], "values": {"filled_shells": {"La 5d": {"electrons_per_atom": 2.1, "centre_eV": -2.97, "lower_mark_eV": null, "upper_mark_eV": -0.5}, "La 4f": {"electrons_per_atom": 0.2, "centre_eV": -2.2, "lower_mark_eV": -4.9, "upper_mark_eV": -0.4}, "Pd 4d": {"electrons_per_atom": 9.2, "centre_eV": -3.53, "lower_mark_eV": -5.2, "upper_mark_eV": -1.9}, "As 4s": {"electrons_per_atom": 1.6, "centre_eV": -11.72, "lower_mark_eV": -12.8, "upper_mark_eV": -7.0}, "As 4p": {"electrons_per_atom": 3.8, "centre_eV": -3.71, "lower_mark_eV": -6.0, "upper_mark_eV": -1.0}}, "states_at_the_fermi_level_per_eV_per_atom": 0.22, "mean_states_per_eV_per_atom_in_ranges_from_the_fermi_level": {"−1.5 to 0 eV": 0.43, "−0.3 to 0 eV": 0.21, "0 to 0.3 eV": 0.31, "0 to 1.5 eV": 0.47}, "shares_at_the_fermi_level_percent": {"La 5d": 34, "As 4p": 22, "Pd 4d": 16, "Ca 3d": 8, "La 4f": 4, "As 4s": 2, "the rest": 14}, "states_at_the_fermi_level_per_eV_per_atom_of_its_element": {"Ca 3d": 0.2, "La 5d": 0.42, "La 4f": 0.046, "Pd 4d": 0.095, "As 4s": 0.01, "As 4p": 0.14}}, "structure": {"cell": {"a": 4.153, "b": 4.323, "c": 12.736}, "sites": [["Ca", "1a", 0, 0, 0], ["La", "2r", 0, 0.5, 0.2956], ["Pd", "1c", 0, 0, 0.5], ["Pd", "1h", 0.5, 0.5, 0.5], ["Pd", "2s", 0.5, 0, 0.1869], ["As", "2s", 0.5, 0, 0.3818], ["As", "2t", 0.5, 0.5, 0.0983]], "relaxed_in": "r²SCAN", "starting_structure": "a calculated one, made by putting other elements into a structure from the Materials Project or the Crystallography Open Database and relaxing it with the learned potential PET-OMat"}, "ground_state": {"method": "r²SCAN", "program": "our DFT code", "energy_above_hull_meV_per_atom": 18, "magnetic_order": "none"}, "notes_on_the_results": {"notes": ["Part of La 5d lies far down, among the s bands, which pull its lower mark down to −8.2 eV, so that isn't given as a value.", "Within 1.5 eV of the Fermi level the density of states, per eV and atom and averaged over about 0.1 eV, is highest (0.68) at −0.75 eV. Within 1.5 eV of the Fermi level it is lowest (0.20) at −0.10 eV."]}, "run_times": {"this_property": ["Our DFT code, r²SCAN single point with density of states, 2 runs (11 atoms, 216 k-points, 1,440-point k-mesh for the density of states): 38 to 40 s each on 16 vCPUs (AMD EPYC).", "Of these, the runs added for the analysis of the shells (methods run: r²SCAN) used 11 vCPU-minutes.", "Of these, the runs added for the analysis of the Fermi level (methods run: r²SCAN) used 10 vCPU-minutes.", "A calculation may also rest on runs that weren't added for it."]}}